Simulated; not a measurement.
{"formula": "Mg2Rh2Zn", "space_group": "P4/mbm", "property": "orbital make-up of the electronic states", "method": {"name": "r²SCAN, with Löwdin's projections of the states", "program": "our DFT code", "known_error": "In our tests on 61 crystals, our DFT code and VASP agreed within 0.05 eV on a centre and 1 point on a share nine times in ten, but another choice of orbitals often changes a share by 10 to 60% of itself, and typically moves a centre by 0.1 eV, or by 0.3 for an early metal's d and 0.7 for a metal's p."}, "notes": ["Our DFT code projects the states on free atoms' orbitals, made orthogonal by Löwdin's method, and our own script averages over energy, so counts and shares are approximate.", "A shell's centre is the mean energy of the middle 80% of its filled states, over all its element's atoms, and its marks are the means around their 10% and 90% points. Its count includes its share of the bonds, so a formally empty shell has one too.", "In our tests against measurement (in arXiv:1505.05245 and arXiv:2007.11150), r²SCAN put the d states of Zn and Cd 1.6 to 3.2 eV too high.", "Energies are from the Fermi level, and states are counted down to −12 eV, or −17 for Zn 3d. A shell may have gaps between its marks, so its centre is a mean and needn't be a level. Weight in a distant band can pull a mark far out, and the centre too.", "Densities of states are of both spins, and are converged to about 5%, except beside narrow peaks and in dips. Those at the Fermi level are averaged over about 0.1 eV, so beside a steep edge they take in its tail.", "The rest of the states lies in shells that aren't named, such as most elements' outer s, or in no orbital, as between the atoms. Most metals' empty p shells aren't projected on, so their neighbours' counts and shares take in part of that weight."], "values": {"filled_shells": {"Rh 4d": {"electrons_per_atom": 8.9, "centre_eV": -1.92, "lower_mark_eV": -3.5, "upper_mark_eV": -0.5}, "Zn 3d": {"electrons_per_atom": 10.0, "centre_eV": -6.69, "lower_mark_eV": -6.8, "upper_mark_eV": -6.4}}, "states_at_the_fermi_level_per_eV_per_atom": 0.37, "mean_states_per_eV_per_atom_in_ranges_from_the_fermi_level": {"−1.5 to 0 eV": 0.99, "−0.3 to 0 eV": 0.94, "0 to 0.3 eV": 0.21, "0 to 1.5 eV": 0.25}, "shares_at_the_fermi_level_percent": {"Rh 4d": 70, "Zn 3d": 1, "the rest": 29}, "states_at_the_fermi_level_per_eV_per_atom_of_its_element": {"Rh 4d": 0.65, "Zn 3d": 0.02}}, "structure": {"cell": {"a": 6.486, "c": 3.812}, "sites": [["Mg", "4g", 0.1623, 0.6623, 0], ["Rh", "4h", 0.3577, 0.8577, 0.5], ["Zn", "2b", 0, 0, 0.5]], "relaxed_in": "r²SCAN", "starting_structure": "a calculated one from the Open Quantum Materials Database"}, "ground_state": {"method": "r²SCAN", "program": "our DFT code", "energy_above_hull_meV_per_atom": 27, "magnetic_order": "none"}, "notes_on_the_results": {"notes": ["Within 1.5 eV of the Fermi level the density of states, per eV and atom and averaged over about 0.1 eV, is highest (1.50) at −1.20 eV. It stays above half of that from −2.78 to −0.68 eV, which reaches beyond those 1.5 eV. Within 1.5 eV of the Fermi level it is lowest (0.14) at +0.50 eV."]}, "run_times": {"this_property": ["Our DFT code, r²SCAN single point with density of states (10 atoms, 324 k-points, 1,700-point k-mesh for the density of states): 12 s on 16 vCPUs (AMD EPYC)."]}}